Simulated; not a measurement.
{"formula": "Mg2HfSnO6", "space_group": "R3", "property": "effective masses", "method": {"name": "r²SCAN without spin–orbit coupling or phonons, as the bare bands' conductivity masses, averaged over each edge's carriers at 300 K", "program": "The DFT code and BoltzTraP2 26.3.1", "known_error": "We have no test on bands as narrow as its holes', whose masses depend strongly on the functional, and whose real carriers often hop as small polarons, while in our tests the electrons' masses of 12 semiconductors were 8% off HSE06's."}, "notes": ["A carrier's mass is the harmonic mean over directions.", "The distance to the next band is the least at one k-point, among the states within 0.1 eV of the edge.", "Spin–orbit coupling on its heavy atoms can change the masses markedly.", "Coordinates of k are in the reciprocal axes of the conventional cell.", "The remaining notes are on the crystal's structure and ground state.", "The gap in r²SCAN is typically 20 to 30% too narrow, by our tests."], "structure": {"cell": {"a": 5.249, "c": 14.147}, "sites": [["Mg", "3a", 0, 0, 0], ["Mg", "3a", 0, 0, 0.4973], ["Hf", "3a", 0, 0, 0.2094], ["Sn", "3a", 0, 0, 0.707], ["O", "9b", 0.0354, 0.6727, 0.2735], ["O", "9b", 0.0352, 0.3607, 0.7728]], "relaxed_in": "r²SCAN", "starting_structure": "a calculated one from the Alexandria database"}, "values": {"electron_mass_mₑ": 0.44, "electron_masses_by_direction_mₑ": {"in the ab plane": 0.43, "along c": 0.49}, "electron_density_of_states_mass_mₑ": 0.43, "effective_density_of_conduction_states_at_300_K_per_cm3": 7.2e+18, "conduction_bottom_at": "Γ", "distance_to_the_next_conduction_band_eV": 1.9, "hole_mass_mₑ": 4.6, "hole_masses_by_direction_mₑ": {"in the ab plane": 5.1, "along c": 3.8}, "hole_density_of_states_mass_mₑ": 16, "effective_density_of_valence_states_at_300_K_per_cm3": 1.7e+21, "valence_top_at": "near k = (0.25, 0.12, 0)", "distance_to_the_next_valence_band_eV": 0.0}, "ground_state": {"method": "r²SCAN", "program": "dft", "energy_above_hull_meV_per_atom": 26, "magnetic_order": "none"}, "run_times": {"this_property": ["r²SCAN single point with band energies, 2 runs (10 atoms, 98 k-points): 9 s (bands at 1 k-point) and 17 s (bands at 78 k-points) on 4 vCPUs (AMD EPYC).", "r²SCAN single point with band energies, 4 runs (10 atoms, 98 k-points): from 8 s (bands at 320 k-points) to 12 s (bands at 287 k-points) on 16 vCPUs (AMD EPYC), summing to 41 s.", "BoltzTraP2, band interpolation and Boltzmann transport (10 atoms, 6 bands, 585 irreducible k-points): 11 s on 4 vCPUs (AMD EPYC).", "Together these used 13 vCPU-minutes."]}}